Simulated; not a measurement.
{"formula": "Zr9V4S", "space_group": "Cmcm", "property": "core-level shift in X-ray photoemission", "of": {"line": "V 2p", "reference": "vanadium, in space group 229"}, "method": {"name": "r²SCAN without spin–orbit coupling, with a core electron lifted to the Fermi level on one atom in a supercell of 112 atoms, and the valence electrons relaxed (ΔSCF). Our own script subtracts the reference crystal's result", "program": "VASP 6.6.1", "known_error": "Our only tests on magnets were ten lines of Fe, Co, Ni, NiO, Co₃Sn₂S₂, CuBi₂O₄ and VN (to which r²SCAN gives moments), of which divalent Cu's lay 1.5 eV below the measured one, and the others from 0.7 below to 0.4 above, while in ionic oxides without moments most lines were about 1 eV too high."}, "notes": ["The sites of V are numbered as the structure lists them, and a value without a site is the mean over its atoms.", "A positive shift is a higher binding energy than the reference's. The initial-state part is from the level's depth in the ground state, and the screening part is positive where the hole is screened less well than in the reference. Satellites, vibrations and surfaces are left out.", "The level's depth is from the crystal's own cell, and the screening part from two runs of the supercell with the same settings, with the hole and without. There the hole's atom is a species of its own, and the others may have softer PAW files.", "The reference was calculated at its measured structure.", "The remaining notes are on the crystal's structure and ground state.", "r²SCAN can give a metal moments that are too large, or that the real one lacks, and can choose the wrong order."], "caution": "The crystal's structure or ground state is in some doubt; see the notes after the results.", "structure": {"cell": {"a": 8.376, "b": 15.443, "c": 8.609}, "sites": [["Zr", "4c", 0, 0.4458, 0.25], ["Zr", "8f", 0, 0.194, 0.5391], ["Zr", "8g", 0.1947, 0.2681, 0.25], ["Zr", "16h", 0.1984, 0.4045, 0.5568], ["V", "4a", 0, 0, 0], ["V", "4c", 0, 0.1008, 0.25], ["V", "8g", 0.1631, 0.9488, 0.25], ["S", "4c", 0, 0.6842, 0.25]], "relaxed_in": "r²SCAN", "starting_structure": "a calculated one from the Materials Project"}, "values": {"binding_energy_from_the_fermi_level_eV": 511.87, "binding_energy_shift_eV": -0.23, "initial_state_part_eV": -0.03, "screening_part_eV": -0.2, "binding_energy_from_the_fermi_level_by_site_eV": {"V1": 511.94, "V2": 511.85, "V3": 511.85}, "binding_energy_shift_by_site_eV": {"V1": -0.16, "V2": -0.25, "V3": -0.25}, "initial_state_part_by_site_eV": {"V1": -0.04, "V2": -0.02, "V3": -0.03}, "screening_part_by_site_eV": {"V1": -0.12, "V2": -0.23, "V3": -0.22}, "counted_from": "the Fermi level", "reference_counted_from": "the Fermi level"}, "ground_state": {"method": "r²SCAN", "program": "our DFT code", "energy_above_hull_meV_per_atom": 44, "magnetic_order": "antiferromagnetic", "kind_of_order_is_decided_in_this_method": false}, "notes_on_the_results": {"notes": ["The spins were started in the crystal's antiferromagnetic order. The reference, vanadium, is calculated with no moments allowed, so any shift includes what the moments themselves do. The calculated moment on V, if it is real, would split the line into a multiplet. That is left out, since the level is averaged over both spins, so a spectrum's tallest peak may lie elsewhere. The hole changes its atom's valence moment from 0.6 to 2.2 μB at V1, from 1.1 to 2.7 μB at V2 and from 1.2 to 2.8 μB at V3. A real line then has satellites, and this is the energy of its best screened part.", "The remaining notes are on the crystal's structure and ground state.", "The crystal's relaxation began in space group P6_3/mmc with 28 atoms in the primitive cell, and didn't keep that symmetry.", "The magnetic order is undecided, since the lowest states are too close to rank with confidence."]}, "run_times": {"this_property": ["VASP, r²SCAN ground state with its core levels (56 atoms, 90 k-points, spin-polarised): 11 h on 32 vCPUs (AMD EPYC).", "VASP, r²SCAN ground state with its core levels (1 atom, 25×25×25 k-mesh): 14 s on 16 vCPUs (AMD EPYC).", "VASP, r²SCAN ΔSCF core-level binding energy from a ground state and a core-hole run, 4 runs: from 2.9 min (27 atoms, 4×4×4 k-mesh) to 4.8 h (112 atoms, 16 k-points, spin-polarised) on 16 vCPUs (AMD EPYC), summing to 14 h.", "Together these used 570 vCPU-hours.", "Its runs, timed or not, include those on its reference."]}}